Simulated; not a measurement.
{"formula": "Mg5TiO4(BO3)2", "space_group": "Pmc2_1", "property": "band gap", "method": {"name": "HSE06, without phonons or spin–orbit coupling, but for the values that name the coupling", "program": "dft", "known_error": "In our tests on 25 oxides of early transition metals to which it gave 2 to 4 eV, HSE06 missed the measured gap, mostly an edge of absorption, by 0.4 eV on average, and was usually too wide."}, "notes": ["Coordinates of k are in the reciprocal axes of the conventional cell."], "structure": {"cell": {"a": 3.012, "b": 9.283, "c": 12.334}, "sites": [["Mg", "2a", 0, 0.2346, 0], ["Mg", "2a", 0, 0.239, 0.2764], ["Mg", "2a", 0, 0.2367, 0.5671], ["Mg", "2b", 0.5, 0.018, 0.1629], ["Mg", "2b", 0.5, 0.2302, 0.7763], ["Ti", "2b", 0.5, 0.4915, 0.3969], ["B", "2b", 0.5, 0.0287, 0.4206], ["B", "2b", 0.5, 0.4836, 0.1412], ["O", "2a", 0, 0.133, 0.7068], ["O", "2a", 0, 0.1525, 0.1371], ["O", "2a", 0, 0.3658, 0.4251], ["O", "2a", 0, 0.3738, 0.8602], ["O", "2b", 0.5, 0.1066, 0.326], ["O", "2b", 0.5, 0.1029, 0.5169], ["O", "2b", 0.5, 0.1221, 0.9218], ["O", "2b", 0.5, 0.371, 0.638], ["O", "2b", 0.5, 0.4085, 0.0417], ["O", "2b", 0.5, 0.4101, 0.2409]], "relaxed_in": "r²SCAN", "starting_structure": "a calculated one from the Materials Project"}, "values": {"band_gap_eV": 2.08, "gap_type": "indirect", "valence_top_at": "zone-boundary point k = (0, 0.5, 0)", "conduction_bottom_at": "zone-boundary point k = (0.5, 0.5, 0)", "least_direct_gap_eV": 2.19, "least_direct_gap_at": "Γ", "band_gap_with_spin_orbit_eV": 2.08}, "ground_state": {"method": "r²SCAN", "program": "dft", "energy_above_hull_meV_per_atom": 57, "band_gap_eV": 0.87, "magnetic_order": "none"}, "notes_on_the_results": {"notes": ["Spin–orbit coupling doesn't change the gap in r²SCAN on this structure, and so is taken not to change HSE06's."]}, "run_times": {"this_property": ["HSE06 single point with band energies (36 atoms, 81 k-points, bands at 8 k-points): 85 s on 16 vCPUs (AMD EPYC).", "r²SCAN+SOC single point with band energies (36 atoms, 60 k-points, with a search for the band edges over many further k-points): 2.1 min on 16 vCPUs (AMD EPYC).", "Together these used 56 vCPU-minutes.", "Of these, the runs added for a study of the band edges with spin–orbit coupling (methods run: r²SCAN+SOC) used 33 vCPU-minutes.", "A calculation may also rest on runs that weren't added for it."]}}